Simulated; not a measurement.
{"formula": "RuAs2", "space_group": "Pnnm", "property": "the gap in a hybrid made for molecules, with unscreened exchange at long range", "method": {"name": "a long-range corrected hybrid, starting from the crystal as relaxed in r²SCAN", "program": "dft", "settings": {"hybrid": "LC-wPBE"}, "run_in": "LC-ωPBE", "as_run": ["The DFT code calculated the crystal as relaxed in r²SCAN, with no atom moved, in LC-ωPBE, which has no exact exchange at short range and 100% at long range, on PBE."], "in_general": "CAM-B3LYP (Yanai et al., 2004) and LC-ωPBE (Vydrov and Scuseria, 2006) lack a crystal's screening. Spin–orbit coupling and zero-point motion are left out. Allowing for those, in our tests CAM-B3LYP's gaps were 1 to 3 eV too wide in semiconductors and main-group oxides, and LC-ωPBE's 4 to 5, reaching 5 and 7 with partly filled d shells. CAM-B3LYP was within about 1 eV in alkali halides and alkaline-earth fluorides. The DFT code gives the levels and the moments. Our own scripts find the band edges, taking levels between the k-mesh's points from a like hybrid of shorter range."}, "notes": ["The DFT code calculated the crystal as relaxed in r²SCAN, with no atom moved, in LC-ωPBE, which has no exact exchange at short range and 100% at long range, on PBE."], "values": {"band_gap_by_LC-ωPBE_in_eV": 5.11}, "structure": {"cell": {"a": 5.435, "b": 6.202, "c": 3.001}, "sites": [["Ru", "2a", 0, 0, 0], ["As", "4g", 0.1708, 0.3668, 0]], "relaxed_in": "r²SCAN", "starting_structure": "a measured one from the Crystallography Open Database"}, "notes_on_the_results": {"notes": ["Band gap (LC-ωPBE): 5.11 eV, indirect, from a point near k = (0.5, 0.5, 0.16) to a point near k = (0, 0, 0.22). The least direct gap is 5.76 eV, at a point near k = (0, 0.24, 0.25). r²SCAN's own gap is 0.57 eV, and its least direct gap is 0.95 eV. Here k is in the reciprocal axes of the conventional cell."]}, "run_times": {"this_calculation": ["LC-ωPBE single point (6 atoms, 225 k-points): 69 s on 16 vCPUs (Intel Xeon).", "The DFT code, double-range-separated hybrid single point with band energies (6 atoms, 225 k-points, bands at 10 k-points): 2.1 min on 16 vCPUs (Intel Xeon).", "Together these used 52 vCPU-minutes."]}}